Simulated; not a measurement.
{"formula": "Ca2(CO3)F2", "space_group": "Pbcn", "property": "Seebeck coefficient against doping and temperature", "of": {"carriers": "electrons"}, "method": {"name": "Boltzmann equation at a constant relaxation time, on r²SCAN's bands with spin–orbit coupling", "program": "The DFT code and BoltzTraP2 26.3.1", "known_error": "In our only tests with gaps over 1 eV in r²SCAN, on three oxides and TiCoSb, whose gaps reach 2.2 eV, it fell short of all 14 measured coefficients, typically by a third."}, "notes": ["BoltzTraP2 interpolated the bands from 45 k-points that symmetry leaves distinct, and misses further points near the edges by about 2 meV.", "Each mass is that of one parabolic band with as many electrons and the same conductivity or Seebeck coefficient.", "The values without an axis are for grains of all orientations side by side.", "While one sign of carrier conducts, the coefficient depends on how the relaxation time changes with energy, and not on its length. The second set of values has scattering in proportion to the density of states, which in doped crystals missed measurements by more, nearly always falling short, and sometimes had the wrong sign.", "Doping only moves the Fermi level in the static crystal's bands, which is crude at 10²¹ per cm³. Phonon drag and polarons are left out, and whether the crystal can be so doped or so heated isn't calculated.", "The remaining notes are on the crystal's structure and ground state.", "The gap in r²SCAN is typically 20 to 30% too narrow, by our tests."], "caution": "Some of these results are doubtful; see the notes after them.", "structure": {"cell": {"a": 7.618, "b": 7.537, "c": 6.494}, "sites": [["Ca", "8d", 0.1759, 0.1613, 0.0344], ["C", "4c", 0, 0.5281, 0.25], ["O", "4c", 0, 0.6998, 0.25], ["O", "8d", 0.1329, 0.4446, 0.1785], ["F", "8d", 0.1199, 0.1211, 0.3979]], "relaxed_in": "r²SCAN", "starting_structure": "a measured one from the Crystallography Open Database"}, "values": {"net_doping_per_cm3": [1e+18, 1e+19, 1e+20, 1e+21], "seebeck_coefficient_microvolt_per_K": {"300 K": [-727, -528, -331, -141], "600 K": [-788, -590, -391, -193], "900 K": [-809, -611, -412, -210]}, "seebeck_coefficient_with_scattering_by_density_of_states_microvolt_per_K": {"300 K": [-697, -499, -306, -141], "600 K": [-790, -592, -394, -202], "900 K": [-817, -618, -420, -220]}, "seebeck_coefficient_by_axis_microvolt_per_K": {"a": {"300 K": [-722, -523, -325, -135], "600 K": [-776, -578, -379, -179], "900 K": [-794, -595, -396, -193]}, "b": {"300 K": [-686, -487, -289, -93], "600 K": [-740, -542, -344, -147], "900 K": [-769, -570, -372, -173]}, "c": {"300 K": [-740, -542, -344, -153], "600 K": [-800, -601, -403, -202], "900 K": [-818, -620, -421, -218]}}, "conductivity_over_relaxation_time_1e18_per_ohm_m_s": {"300 K": [0.0064, 0.064, 0.64, 6.4], "600 K": [0.0064, 0.064, 0.64, 6.4], "900 K": [0.0063, 0.063, 0.63, 6.3]}, "conductivity_over_relaxation_time_by_axis_1e18_per_ohm_m_s": {"a": {"300 K": [0.0034, 0.034, 0.34, 3.3], "600 K": [0.0032, 0.032, 0.32, 3.1], "900 K": [0.003, 0.03, 0.3, 2.9]}, "b": {"300 K": [0.0036, 0.036, 0.35, 2.7], "600 K": [0.0025, 0.025, 0.24, 2.1], "900 K": [0.002, 0.02, 0.19, 1.7]}, "c": {"300 K": [0.012, 0.12, 1.2, 13], "600 K": [0.014, 0.14, 1.4, 14], "900 K": [0.014, 0.14, 1.4, 14]}}, "fermi_level_above_the_conduction_band_bottom_eV": {"300 K": [-0.15, -0.09, -0.03, 0.05], "600 K": [-0.36, -0.24, -0.12, 0.02], "900 K": [-0.57, -0.39, -0.21, -0.01]}, "conductivity_mass_in_electron_masses": {"300 K": [4.4, 4.4, 4.4, 4.4], "600 K": [4.4, 4.4, 4.4, 4.4], "900 K": [4.5, 4.5, 4.5, 4.5]}, "seebeck_mass_in_electron_masses": {"300 K": [6.1, 6.1, 6.0, 5.6], "600 K": [4.9, 4.9, 4.9, 4.5], "900 K": [3.9, 3.8, 3.8, 3.5]}, "highest_power_factor_over_relaxation_time_1e10_W_per_m_K2_s": {"300 K": 13, "600 K": 24, "900 K": 28}, "doping_at_that_power_factor_per_cm3": {"300 K": 8e+20, "600 K": 1e+21, "900 K": 1e+21}, "seebeck_coefficient_at_that_power_factor_microvolt_per_K": {"300 K": -159, "600 K": -193, "900 K": -210}, "gap_of_these_bands_eV": 6.01}, "ground_state": {"method": "r²SCAN", "program": "dft", "energy_above_hull_meV_per_atom": 10, "magnetic_order": "none"}, "notes_on_the_results": {"notes": ["The bands have a gap of 6.01 eV, against a gap of 6.01 eV without spin–orbit coupling.", "Within 0.3 eV of their bottom, the conduction bands have minima at Γ (one valley) and at the zone-boundary point k = (0.5, 0.5, 0) (one valley, 0.05 eV higher). Here k is in the reciprocal axes of the conventional cell. Valleys with a barrier of under 15 meV between them count as one.", "The highest power factor is sought among the dopings of 10¹⁷ to 10²¹ per cm³ that give the coefficient the carriers' own sign, and leave the Fermi level within 0.5 eV of the gap. At 600 and 900 K it is still rising at one of those limits."]}, "run_times": {"this_property": ["r²SCAN+SOC single point with band energies, 2 runs (32 atoms, 36 k-points): 45 s (bands at 30 k-points) and 58 s (bands at 51 k-points) on 16 vCPUs.", "BoltzTraP2, band interpolation and Boltzmann transport (32 atoms, 14 bands, 45 irreducible k-points): 3 s on 4 vCPUs (AMD EPYC).", "BoltzTraP2, band interpolation and search for valleys (32 atoms, 14 bands, 45 irreducible k-points): 2 s on 4 vCPUs (AMD EPYC).", "Together these used 28 vCPU-minutes."]}}